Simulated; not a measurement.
{"material": "amorphous Sc₂O₃", "defect": "interstitial Cl", "method": "These results are calculated by density functional theory, in the hybrid HSE06 unless a key names another functional. The film is modelled by 6 periodic cells, with no surface, which were chosen from 11 for a low energy and a wide gap. First the learned potential PET-MAD-S 1.6 quenched them from the melt at about 300 K/ps, with springs to keep hot anions from pairing. r²SCAN then aged each by keeping whichever of over 100 local disturbances lowered it, and r²SCAN+rVV10 relaxed it to zero stress. Plain r²SCAN then relaxed its atoms once more. Each site is a random hollow of a cell. The film only relaxes about the defect, and isn't melted or annealed with it, so an impurity that was there during growth may be bonded otherwise. The search can move the defect by a bond or more, and to another place at each charge. Our plane-wave PAW DFT code relaxed each charge at fixed volume and spin, first in r²SCAN (500 eV) from distorted starts and from the neighbouring charges' structures, and then in HSE06 (450 eV) from the best of those, at Γ. Spin–orbit coupling and zero-point motion are left out. Charged cells have Kumagai and Oba's correction, and vertical levels that of Gake et al., both in our own code, with the film's dielectric constants from perturbation theory in r²SCAN, at Γ in one to three of its cells.", "known_error": "In our tests, mostly on vacancies, H and main-group guests in oxides and nitrides, a site's thermodynamic level in HSE06 moved by 0.05 eV in VASP at the same structures (root mean square), by 0.2 in a cell four times as large, and by 0.2 with 60% more starts, which moved a mean of six sites by 0.1. Most hardly moved, and a few by 1 eV or more. Those starts moved HSE06's vertical levels by 0.4 eV, and formation energies in both HSE06 and r²SCAN by 0.2, apart from two sites in Si₃N₄. Where we compared them, HSE06's gaps of such cells lay from about 1.5 eV under measured ones (SiO₂ and AlN) to about 1 over (Nb₂O₅), so whether a level near an edge is in a real film's gap isn't settled.", "check_against_measurements": "In HSE06, eleven vertical levels in amorphous oxides were 0.9 eV from measured absorption, photoemission and detrapping energies (root mean square), which misses our bar of 0.6, though an absorption also has the attraction that these leave out. The error in a change was 1.2 eV, against 2.1 for predicting none. HSE06's thermodynamic levels in two silicate glasses failed against redox potentials in melts: under 80% of pairs were in order, and changes were worse than predicting none. A melt compensates each charge and these cells don't, and the errors follow the defect's charge, by about 1 eV for each unit.", "definitions": "A level is the Fermi level at which two relaxed charges are equal in energy, whatever barrier lies between them. A vertical level keeps the atoms of its first charge, and has no attraction between electron and hole. Each method's edges are its own highest filled and lowest empty levels of the same cell with nothing added. They can be tail states, and they and the film's own traps can lie on the miscoordinated atoms that a fast quench leaves. U is the level at which a charge gains an electron less that at which it loses one. It is given only at sites where every carrier is on or beside the defect, so its mean needn't be the difference of the mean levels. A carrier counts as spread if under about half of it lies in a sphere of 15 atoms' volume. So small a cell can't hold a shallow, hydrogen-like state. A state with no unpaired electron is spin-restricted. Each method has its own state of each charge, which is the lowest that it found, except that one with a spread carrier has to be 0.7 eV lower to count, and one with a carrier trapped elsewhere 0.5 eV. Charges that weren't tried can be lower, as the film itself can trap further carriers. A bond is any contact within 0.45 Å of the covalent radii's sum that no third atom bridges at over 80°. Formation energies have the Fermi level at the method's own valence edge, and exchange atoms with Cl₂ molecules. They leave out what the glass itself gained, where undoing the defect shows a gain. An atom's spin or share is that in its Voronoi cell.", "charges_tried": ["+1", "0", "−1"], "site": "2 of 6", "place_angstrom": [1.83, 7.12, 8.31], "the_host_cells_atoms_by_number_of_bonds_in_r2scan": {"O": {"3": 11, "4": 45, "5": 7}, "Sc": {"5": 8, "6": 30, "7": 4}}, "structure_before_relaxing_made_from_the_r2scan_host": {"lattice_angstrom": [[10.679, -0.24, -0.028], [-0.235, 10.701, 0.098], [-0.025, 0.101, 10.913]], "positions_angstrom": {"O1": [5.92, 8.95, 7.25], "O2": [6.5, 0.96, 1.56], "O3": [4.73, 3.15, 10.09], "O4": [3.81, 9.25, 5.46], "O5": [9.81, 4.94, 9.51], "O6": [1.84, 2.61, 9.66], "O7": [7.62, 6.35, 4.8], "O8": [2.94, 4.02, 7.15], "O9": [4.9, 6.62, 2.49], "O10": [10.43, 7.69, 9.77], "O11": [0.27, 3.4, 7.5], "O12": [9.78, 7.19, 1.46], "O13": [8.66, 9.43, 6.65], "O14": [5.4, 3.87, 2.18], "O15": [4.37, 1.11, 4.86], "O16": [0.79, 4.89, 5.34], "O17": [3.0, 8.47, 8.51], "O18": [10.64, 4.6, 1.45], "O19": [6.37, 9.04, 4.39], "O20": [2.04, 5.55, 9.33], "O21": [6.69, 1.15, 6.98], "O22": [1.56, 1.5, 5.84], "O23": [7.28, 8.79, 1.49], "O24": [6.85, 0.42, 9.81], "O25": [7.48, 5.99, 2.14], "O26": [5.34, 8.42, 10.46], "O27": [2.29, 5.14, 2.94], "O28": [6.1, 3.7, 5.0], "O29": [8.24, 4.05, 6.85], "O30": [1.29, 0.36, 8.32], "O31": [7.5, 6.68, 7.44], "O32": [1.8, 9.59, 10.68], "O33": [0.9, 9.57, 5.97], "O34": [9.41, 0.89, 8.47], "O35": [2.54, 3.85, 0.85], "O36": [9.06, 3.63, 4.31], "O37": [9.48, 1.37, 5.72], "O38": [9.7, -0.19, 11.23], "O39": [3.92, 1.31, 7.78], "O40": [8.08, 3.59, 1.12], "O41": [8.03, 8.69, 9.21], "O42": [1.45, 1.08, 0.92], "O43": [2.27, 7.43, 3.95], "O44": [7.36, 2.96, 9.67], "O45": [1.53, 10.26, 3.21], "O46": [9.19, 9.48, 3.32], "O47": [4.82, 6.32, 5.17], "O48": [4.97, 6.29, 7.97], "O49": [2.33, 6.69, 6.5], "O50": [10.19, 6.74, 4.07], "O51": [10.32, 6.41, 6.93], "O52": [7.57, 6.5, 10.36], "O53": [10.01, 2.49, 10.49], "O54": [8.98, 1.26, 2.2], "O55": [6.88, 1.05, 4.25], "O56": [2.14, 6.92, 0.93], "O57": [3.67, 1.61, 2.14], "O58": [4.33, 9.41, 2.17], "O59": [0.57, 2.4, 3.29], "O60": [5.45, 3.69, 7.64], "O61": [4.99, 5.65, 10.79], "O62": [4.11, 0.42, 10.58], "O63": [3.42, 3.53, 4.47], "Sc64": [9.56, 3.13, 2.46], "Sc65": [4.39, 2.8, 6.05], "Sc66": [9.19, 6.71, 8.6], "Sc67": [9.34, 5.32, 5.41], "Sc68": [2.61, 10.26, 1.5], "Sc69": [2.02, 2.23, 7.72], "Sc70": [4.03, 4.77, 8.87], "Sc71": [5.4, 2.01, 3.08], "Sc72": [3.97, 7.75, 6.91], "Sc73": [6.36, 5.16, 6.64], "Sc74": [5.76, 1.93, 8.77], "Sc75": [3.26, 2.12, 0.15], "Sc76": [9.01, 8.55, 0.05], "Sc77": [5.55, 10.08, 0.5], "Sc78": [1.72, 7.7, 9.99], "Sc79": [8.94, 5.42, 0.62], "Sc80": [-0.39, 10.89, 6.84], "Sc81": [1.17, 5.24, 7.44], "Sc82": [2.37, 3.09, 2.8], "Sc83": [7.77, 2.39, 5.55], "Sc84": [7.61, 10.4, 8.22], "Sc85": [6.18, 7.11, 0.94], "Sc86": [0.82, 4.22, 10.56], "Sc87": [7.37, 8.13, 5.98], "Sc88": [0.87, 7.71, 5.48], "Sc89": [8.61, 7.55, 3.05], "Sc90": [3.53, 5.56, 1.33], "Sc91": [5.51, 10.53, 5.68], "Sc92": [6.29, 7.58, 8.94], "Sc93": [2.85, 10.33, 9.07], "Sc94": [9.14, 3.12, 8.57], "Sc95": [0.04, 0.42, 2.34], "Sc96": [6.23, 3.95, 0.29], "Sc97": [0.89, 6.57, 2.48], "Sc98": [4.29, 8.16, 3.73], "Sc99": [7.44, 10.43, 3.02], "Sc100": [6.1, 5.31, 3.58], "Sc101": [2.54, -0.04, 4.89], "Sc102": [2.83, 5.45, 4.86], "Sc103": [0.22, 2.91, 5.29], "Sc104": [8.21, 1.5, 0.21], "Sc105": [0.36, 1.0, 10.06], "Cl106": [1.83, 7.12, 8.31]}}, "gap_in_hse06_ev": 5.66, "gap_in_r2scan_ev": 4.41, "levels": [{"charges": "+1/0", "above_valence_edge_in_hse06_ev": 1.96, "below_conduction_edge_in_hse06_ev": 3.71, "above_valence_edge_in_r2scan_ev": 1.06}, {"charges": "0/−1", "above_valence_edge_in_hse06_ev": 0.88, "below_conduction_edge_in_hse06_ev": 4.79, "above_valence_edge_in_r2scan_ev": 0.18}, {"charges": "+1/−1", "above_valence_edge_in_hse06_ev": 1.42, "below_conduction_edge_in_hse06_ev": 4.25, "above_valence_edge_in_r2scan_ev": 0.62}], "vertical_levels": [{"from_charge": "+1", "to_charge": "0", "above_valence_edge_in_hse06_ev": 5.43, "below_conduction_edge_in_hse06_ev": 0.23}, {"from_charge": "0", "to_charge": "+1", "above_valence_edge_in_hse06_ev": -0.26, "below_conduction_edge_in_hse06_ev": 5.92, "notes_on_hse06": ["Here it lies within the valence band."]}, {"from_charge": "0", "to_charge": "−1", "above_valence_edge_in_hse06_ev": 3.28, "below_conduction_edge_in_hse06_ev": 2.38}], "u_by_charge_in_hse06_ev": {"0": -1.08}, "states_in_hse06": [{"charge": "+1", "unpaired_electrons": 0, "carriers": "on or beside the defect", "lowest_of_the_charges_tried_at_fermi_levels": "below 1.42 eV", "formation_energy_in_hse06_ev": 0.04, "formation_energy_in_r2scan_ev": 0.48, "correction_included_in_hse06_ev": 0.27, "bonds_of_the_added_Cl": "O at 1.70, Sc at 2.85 Å", "new_bonds_between_anions": ["O10–Cl106 at 1.70 Å"], "unpaired_electrons_tried_in_either_method": [0, 2], "starts": {"HSE06": 2, "r²SCAN": 24}, "largest_force_ev_per_angstrom": 0.031, "relaxed_positions_of_atoms_that_moved_over_0.15_angstrom": {"O10": [10.51, 7.54, 9.76], "O17": [3.2, 8.47, 8.51], "O32": [2.13, 9.39, 10.78], "O42": [1.45, 0.95, 0.82], "O56": [2.19, 6.74, 0.92], "Sc66": [9.07, 6.59, 8.58], "Sc76": [8.86, 8.59, 0.13], "Sc78": [2.06, 7.59, 10.02], "Sc90": [3.59, 5.43, 1.42], "Cl106": [0.21, 9.18, 8.92]}}, {"charge": "0", "unpaired_electrons": 1, "carriers": "on or beside the defect", "formation_energy_in_hse06_ev": 2.0, "formation_energy_in_r2scan_ev": 1.54, "bonds_of_the_added_Cl": "Sc at 2.50, Sc at 2.59, Sc at 2.71, Sc at 3.03 Å", "atoms_with_most_spin": [{"atom": "O10", "spin": 0.64, "from_the_added_atom_angstrom": 2.3, "bonds": "Sc at 2.14, Sc at 2.15, Sc at 2.17, Sc at 2.71 Å"}, {"atom": "Cl106", "spin": 0.25}], "other_minima": [{"uncorrected_energy_over_this_in_hse06_ev": 0.24, "unpaired_electrons": 1}], "unpaired_electrons_tried_in_either_method": [1], "starts": {"HSE06": 2, "r²SCAN": 26}, "largest_force_ev_per_angstrom": 0.02, "relaxed_positions_of_atoms_that_moved_over_0.15_angstrom": {"O10": [10.36, 7.39, 10.23], "O17": [3.17, 8.47, 8.56], "O33": [0.84, 9.64, 5.79], "O51": [10.22, 6.2, 6.91], "Sc76": [8.9, 8.59, 0.16], "Cl106": [0.17, 8.68, 8.3]}}, {"charge": "−1", "unpaired_electrons": 0, "lowest_of_the_charges_tried_at_fermi_levels": "above 1.42 eV", "formation_energy_in_hse06_ev": 2.87, "formation_energy_in_r2scan_ev": 1.71, "correction_included_in_hse06_ev": -0.2, "bonds_of_the_added_Cl": "Sc at 2.39, Sc at 2.44, Sc at 3.10 Å", "other_minima": [{"uncorrected_energy_over_this_in_hse06_ev": 0.16, "unpaired_electrons": 0}], "unpaired_electrons_tried_in_either_method": [0], "starts": {"HSE06": 2, "r²SCAN": 14}, "largest_force_ev_per_angstrom": 0.018, "relaxed_positions_of_atoms_that_moved_over_0.15_angstrom": {"O1": [7.17, 9.56, 7.15], "O4": [4.29, 9.09, 4.83], "O5": [9.98, 4.74, 9.34], "O7": [7.43, 6.09, 4.89], "O8": [2.74, 4.34, 7.56], "O10": [9.9, 7.0, 10.52], "O11": [0.28, 3.49, 7.29], "O12": [9.91, 6.96, 2.04], "O13": [9.96, 9.06, 6.6], "O14": [5.3, 3.94, 2.06], "O15": [4.55, 1.03, 4.78], "O16": [0.58, 5.08, 4.95], "O17": [4.66, 9.41, 7.48], "O18": [10.65, 4.54, 1.59], "O19": [7.35, 9.0, 4.46], "O20": [1.82, 5.66, 9.92], "O21": [6.45, 1.53, 6.73], "O22": [1.53, 1.33, 5.85], "O23": [7.33, 8.66, 1.55], "O24": [6.64, 0.54, 9.68], "O26": [5.55, 8.54, 10.32], "O27": [2.61, 5.11, 3.21], "O28": [6.05, 3.48, 4.65], "O30": [1.4, 0.46, 8.4], "O31": [7.41, 6.88, 7.44], "O32": [0.66, 9.4, 11.26], "O33": [2.17, 9.4, 6.53], "O34": [9.52, 1.02, 8.3], "O35": [2.49, 3.77, 1.03], "O37": [9.55, 1.36, 5.56], "O38": [9.2, -0.06, 10.67], "O39": [3.91, 1.56, 7.67], "O41": [8.14, 8.44, 9.44], "O43": [2.03, 7.43, 4.42], "O45": [1.73, 10.22, 3.26], "O46": [9.45, 9.45, 2.68], "O47": [4.63, 6.05, 5.2], "O48": [4.87, 6.64, 7.81], "O49": [2.1, 6.68, 6.85], "O50": [9.79, 7.15, 4.71], "O51": [10.13, 6.36, 7.23], "O52": [7.42, 5.89, 10.45], "O54": [9.13, 1.21, 2.12], "O55": [7.03, 0.93, 4.14], "O56": [2.2, 7.12, 1.67], "O58": [4.11, 9.34, 1.8], "O60": [5.37, 3.98, 7.56], "O61": [4.83, 5.74, 10.76], "O62": [3.73, 0.29, 10.41], "O63": [3.01, 3.33, 5.0], "Sc65": [4.68, 2.66, 5.97], "Sc66": [8.79, 6.52, 8.92], "Sc67": [9.25, 5.28, 5.57], "Sc68": [2.35, 10.11, 1.26], "Sc69": [2.06, 2.45, 7.72], "Sc70": [4.1, 5.04, 8.86], "Sc71": [5.57, 1.97, 2.99], "Sc72": [3.7, 7.91, 6.44], "Sc73": [6.2, 5.51, 6.54], "Sc74": [5.85, 2.17, 8.62], "Sc76": [9.29, 8.69, 0.56], "Sc77": [5.31, 10.16, 0.36], "Sc78": [1.12, 7.43, 10.93], "Sc79": [8.95, 5.52, 0.91], "Sc80": [-0.26, 11.14, 6.92], "Sc81": [0.97, 5.39, 8.01], "Sc82": [2.56, 3.09, 2.98], "Sc84": [7.95, 10.34, 8.91], "Sc85": [6.18, 7.11, 0.76], "Sc86": [0.75, 4.09, 10.77], "Sc87": [8.25, 8.21, 6.09], "Sc88": [0.67, 7.9, 6.04], "Sc89": [8.39, 7.55, 3.24], "Sc91": [5.86, 10.38, 5.68], "Sc92": [6.06, 8.18, 8.44], "Sc93": [3.05, 10.41, 8.35], "Sc95": [0.27, 0.52, 2.57], "Sc96": [6.31, 4.11, 0.17], "Sc97": [0.81, 6.35, 3.16], "Sc98": [3.64, 8.02, 3.22], "Sc99": [7.63, 10.38, 2.86], "Sc101": [2.88, -0.07, 4.88], "Sc102": [2.69, 5.31, 5.28], "Cl106": [2.77, 8.21, 9.38]}}]}